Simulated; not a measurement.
{"material": "amorphous Al₂Ba₂O₅ on 4H-SiC", "family": "amorphous insulators on GaN and silicon carbide", "design": {"channel": "4H-SiC", "host": "Al", "guest": "Ba", "share": 0.5, "nitrogen": 0}, "what": "one periodic stack of amorphous Al₂Ba₂O₅ and 4H-SiC(0001), with two interfaces", "formula": "Al22Ba22C120H24O67Si120", "method": "Quenched from the melt with the learned potential PET-MAD, and partly relaxed in r²SCAN with the channel's inner planes held. The barriers use this stack's line-up, HSE06 edges for the channel, and dielectric-dependent PBE0 edges for the vibrating glass. The channel is two mirrored halves, whose backs are capped with hydrogen and face each other across a gap.", "check_against_measurements": {"summary": "Barriers for holes were compared with 18 photoemission values from three groups, mostly of simple oxides on GaN. A change of insulator within one group's values was 0.63 eV off, against 1.03 eV for predicting no change, but among the metal oxides alone it was hardly better than predicting no change. Barriers for electrons failed the same check (1.6 eV off, no better than no change), and oxynitrides, the interface's own dipole and the other properties are unchecked.", "properties": {"barrier for holes": {"bar": "missed, with an error in a change of 0.63 eV, where 0.5 was allowed and predicting no change gives 1.03", "least_change_taken_as_resolved": "0.65 eV"}}, "failed": {"barrier for electrons": "an error in a change of 1.63 eV, against a bar of 0.50 and 1.60 for predicting no change"}}, "known_limit": "Against 12 measured cases on GaN and SiC, ten of this method's conduction edges were within about 0.8 eV, as often high as low. MgO's was about 3 eV too low, and that of an oxide of Al and Ti 1.5 eV too high. So a change in the barrier for electrons between insulators was no better than predicting none.", "caveats": ["By our own rule, a cell is partly crystallised if its cations' strongest Bragg peak is over half a perfect crystal's. Glassy ones have 0.15 to 0.4 of it, and some lie between.", "The hybrid's gaps of these glasses can miss those of real films by about 2 eV either way. Silica's is 9.9 eV against a measured 8.9 (Afanas'ev and Stesmans, 2000), and MgO's barriers on GaN are 2.3 eV for holes and 0.1 for electrons, against a measured 1.2 and 2.8 (Supardan and colleagues, 2019)."], "against_photoemission": "This very pair wasn't compared. In the check's Al₂O₃ on 4H-SiC, the insulator's conduction edge over the channel's valence edge is 0.82 eV below one group's measured value, and the barrier for holes is 0.71 eV above one group's measured value. In the check's Al₂Hf₂O₇ on 4H-SiC, the insulator's conduction edge over the channel's valence edge is 0.24 eV below one group's measured value, and the barrier for holes is 1.01 eV above one group's measured value. This design may miss by another amount.", "quench_ps": 13.8, "partly_crystallised": false, "strongest_bragg_peak_of_the_cations": 0.201, "barriers_ev": {"electrons": 0.137, "holes": 2.279}, "r2scan_gap_at_one_k_point_ev": 1.327, "largest_force_left_ev_angstrom": 0.327, "structure_from_learned_potential": {"lattice_angstrom": [[9.228, 5.328, 0.0], [-9.228, 5.328, 0.0], [0.0, 0.0, 49.317]], "sites_fractional": [["Si", 0.0017, 0.5093, 0.5584], ["Si", 0.1602, 0.8394, 0.5555], ["Si", 0.9972, 0.0055, 0.5541], ["Si", 0.1769, 0.3364, 0.5561], ["Si", 0.3331, 0.6692, 0.5578], ["Si", 0.3316, 0.1676, 0.5436], ["Si", 0.5015, 0.5045, 0.5565], ["Si", 0.6682, 0.8418, 0.5573], ["Si", 0.4982, 0.0024, 0.5584], ["Si", 0.6685, 0.3335, 0.5584], ["Si", 0.8315, 0.6709, 0.5565], ["Si", 0.8405, 0.1758, 0.5564], ["C", 0.1672, 0.6738, 0.5442], ["C", 0.3325, 0.9999, 0.5427], ["C", 0.1647, 0.1679, 0.5408], ["C", 0.3369, 0.505, 0.5431], ["C", 0.4987, 0.8372, 0.5443], ["C", 0.5014, 0.3355, 0.5431], ["C", 0.6664, 0.6713, 0.5437], ["C", 0.8329, 0.0061, 0.5425], ["C", 0.6666, 0.1683, 0.5444], ["C", 0.8315, 0.5021, 0.5445], ["C", 0.996, 0.8364, 0.542], ["C", 0.0083, 0.3428, 0.5442], ["Si", 0.1663, 0.6672, 0.5055], ["Si", 0.3335, 0.9979, 0.5037], ["Si", 0.1647, 0.167, 0.5029], ["Si", 0.334, 0.5019, 0.5051], ["Si", 0.5001, 0.8341, 0.5057], ["Si", 0.5021, 0.3353, 0.5039], ["Si", 0.6665, 0.6681, 0.5053], ["Si", 0.8323, 0.0005, 0.5047], ["Si", 0.6671, 0.1667, 0.5057], ["Si", 0.8333, 0.4999, 0.5056], ["Si", 0.9983, 0.8326, 0.5044], ["Si", 0.0017, 0.3359, 0.5055], ["C", 0.1667, 0.5, 0.492], ["C", 0.3333, 0.8333, 0.492], ["C", 0.1667, 1.0, 0.492], ["C", 0.3333, 0.3333, 0.492], ["C", 0.5, 0.6667, 0.492], ["C", 0.5, 0.1667, 0.492], ["C", 0.6667, 0.5, 0.492], ["C", 0.8333, 0.8333, 0.492], ["C", 0.6667, 1.0, 0.492], ["C", 0.8333, 0.3333, 0.492], ["C", 0.0, 0.6667, 0.492], ["C", 0.0, 0.1667, 0.492], ["Si", 0.1667, 0.5, 0.4536], ["Si", 0.3333, 0.8333, 0.4536], ["Si", 0.1667, 1.0, 0.4536], ["Si", 0.3333, 0.3333, 0.4536], ["Si", 0.5, 0.6667, 0.4536], ["Si", 0.5, 0.1667, 0.4536], ["Si", 0.6667, 0.5, 0.4536], ["Si", 0.8333, 0.8333, 0.4536], ["Si", 0.6667, 1.0, 0.4536], ["Si", 0.8333, 0.3333, 0.4536], ["Si", 0.0, 0.6667, 0.4536], ["Si", 0.0, 0.1667, 0.4536], ["C", 0.1667, 0.6667, 0.4408], ["C", 0.3333, 0.0, 0.4408], ["C", 0.1667, 0.1667, 0.4408], ["C", 0.3333, 0.5, 0.4408], ["C", 0.5, 0.8333, 0.4408], ["C", 0.5, 0.3333, 0.4408], ["C", 0.6667, 0.6667, 0.4408], ["C", 0.8333, 0.0, 0.4408], ["C", 0.6667, 0.1667, 0.4408], ["C", 0.8333, 0.5, 0.4408], ["C", 0.0, 0.8333, 0.4408], ["C", 0.0, 0.3333, 0.4408], ["Si", 0.1667, 0.6667, 0.4025], ["Si", 0.3333, 0.0, 0.4025], ["Si", 0.1667, 0.1667, 0.4025], ["Si", 0.3333, 0.5, 0.4025], ["Si", 0.5, 0.8333, 0.4025], ["Si", 0.5, 0.3333, 0.4025], ["Si", 0.6667, 0.6667, 0.4025], ["Si", 0.8333, 0.0, 0.4025], ["Si", 0.6667, 0.1667, 0.4025], ["Si", 0.8333, 0.5, 0.4025], ["Si", 0.0, 0.8333, 0.4025], ["Si", 0.0, 0.3333, 0.4025], ["C", 1.0, 0.5, 0.3899], ["C", 0.1667, 0.8333, 0.3899], ["C", 0.0, 0.0, 0.3899], ["C", 0.1667, 0.3333, 0.3899], ["C", 0.3333, 0.6667, 0.3899], ["C", 0.3333, 0.1667, 0.3899], ["C", 0.5, 0.5, 0.3899], ["C", 0.6667, 0.8333, 0.3899], ["C", 0.5, 1.0, 0.3899], ["C", 0.6667, 0.3333, 0.3899], ["C", 0.8333, 0.6667, 0.3899], ["C", 0.8333, 0.1667, 0.3899], ["Si", 1.0, 0.5, 0.3515], ["Si", 0.1667, 0.8333, 0.3515], ["Si", 0.0, 0.0, 0.3515], ["Si", 0.1667, 0.3333, 0.3515], ["Si", 0.3333, 0.6667, 0.3515], ["Si", 0.3333, 0.1667, 0.3515], ["Si", 0.5, 0.5, 0.3515], ["Si", 0.6667, 0.8333, 0.3515], ["Si", 0.5, 1.0, 0.3515], ["Si", 0.6667, 0.3333, 0.3515], ["Si", 0.8333, 0.6667, 0.3515], ["Si", 0.8333, 0.1667, 0.3515], ["C", 0.1667, 0.6667, 0.3387], ["C", 0.3333, 0.0, 0.3387], ["C", 0.1667, 0.1667, 0.3387], ["C", 0.3333, 0.5, 0.3387], ["C", 0.5, 0.8333, 0.3387], ["C", 0.5, 0.3333, 0.3387], ["C", 0.6667, 0.6667, 0.3387], ["C", 0.8333, 0.0, 0.3387], ["C", 0.6667, 0.1667, 0.3387], ["C", 0.8333, 0.5, 0.3387], ["C", 0.0, 0.8333, 0.3387], ["C", 0.0, 0.3333, 0.3387], ["H", 0.1667, 0.6667, 0.317], ["H", 0.3333, 0.0, 0.317], ["H", 0.1667, 0.1667, 0.317], ["H", 0.3333, 0.5, 0.317], ["H", 0.5, 0.8333, 0.317], ["H", 0.5, 0.3333, 0.317], ["H", 0.6667, 0.6667, 0.317], ["H", 0.8333, 0.0, 0.317], ["H", 0.6667, 0.1667, 0.317], ["H", 0.8333, 0.5, 0.317], ["H", 0.0, 0.8333, 0.317], ["H", 0.0, 0.3333, 0.317], ["Si", 0.9986, 0.5006, 0.0001], ["Si", 0.1703, 0.831, 0.9995], ["Si", 0.001, 0.0087, 0.9981], ["Si", 0.1722, 0.3381, 0.0007], ["Si", 0.3345, 0.6675, 0.0008], ["Si", 0.3297, 0.1627, 0.0006], ["Si", 0.5003, 0.5028, 0.9978], ["Si", 0.6709, 0.8405, 0.9986], ["Si", 0.5005, 0.9986, 0.9995], ["Si", 0.6591, 0.3307, 0.996], ["Si", 0.8318, 0.6667, 0.0063], ["Si", 0.8354, 0.1699, 0.0003], ["C", 0.1655, 0.6665, 0.0133], ["C", 0.3325, 0.9969, 0.0131], ["C", 0.1666, 0.1674, 0.0133], ["C", 0.3372, 0.5033, 0.013], ["C", 0.5018, 0.8342, 0.0127], ["C", 0.4978, 0.3338, 0.0115], ["C", 0.6667, 0.6694, 0.0122], ["C", 0.8356, 0.0031, 0.0129], ["C", 0.6661, 0.1686, 0.0114], ["C", 0.8288, 0.4972, 0.0118], ["C", 0.0022, 0.8366, 0.0099], ["C", 0.002, 0.3369, 0.0131], ["Si", 0.167, 0.6668, 0.0513], ["Si", 0.3335, 0.9991, 0.0511], ["Si", 0.1664, 0.167, 0.0511], ["Si", 0.3341, 0.5002, 0.051], ["Si", 0.5007, 0.834, 0.0508], ["Si", 0.4995, 0.3333, 0.0502], ["Si", 0.6658, 0.6669, 0.0513], ["Si", 0.8338, 0.001, 0.0508], ["Si", 0.6661, 0.1669, 0.0503], ["Si", 0.8317, 0.4981, 0.0512], ["Si", 0.0012, 0.835, 0.051], ["Si", 0.0006, 0.3339, 0.051], ["C", 0.1667, 0.5, 0.0637], ["C", 0.3333, 0.8333, 0.0637], ["C", 0.1667, 1.0, 0.0637], ["C", 0.3333, 0.3333, 0.0637], ["C", 0.5, 0.6667, 0.0637], ["C", 0.5, 0.1667, 0.0637], ["C", 0.6667, 0.5, 0.0637], ["C", 0.8333, 0.8333, 0.0637], ["C", 0.6667, 1.0, 0.0637], ["C", 0.8333, 0.3333, 0.0637], ["C", 0.0, 0.6667, 0.0637], ["C", 0.0, 0.1667, 0.0637], ["Si", 0.1667, 0.5, 0.1021], ["Si", 0.3333, 0.8333, 0.1021], ["Si", 0.1667, 1.0, 0.1021], ["Si", 0.3333, 0.3333, 0.1021], ["Si", 0.5, 0.6667, 0.1021], ["Si", 0.5, 0.1667, 0.1021], ["Si", 0.6667, 0.5, 0.1021], ["Si", 0.8333, 0.8333, 0.1021], ["Si", 0.6667, 1.0, 0.1021], ["Si", 0.8333, 0.3333, 0.1021], ["Si", 0.0, 0.6667, 0.1021], ["Si", 0.0, 0.1667, 0.1021], ["C", 0.1667, 0.6667, 0.1149], ["C", 0.3333, 0.0, 0.1149], ["C", 0.1667, 0.1667, 0.1149], ["C", 0.3333, 0.5, 0.1149], ["C", 0.5, 0.8333, 0.1149], ["C", 0.5, 0.3333, 0.1149], ["C", 0.6667, 0.6667, 0.1149], ["C", 0.8333, 0.0, 0.1149], ["C", 0.6667, 0.1667, 0.1149], ["C", 0.8333, 0.5, 0.1149], ["C", 0.0, 0.8333, 0.1149], ["C", 0.0, 0.3333, 0.1149], ["Si", 0.1667, 0.6667, 0.1532], ["Si", 0.3333, 0.0, 0.1532], ["Si", 0.1667, 0.1667, 0.1532], ["Si", 0.3333, 0.5, 0.1532], ["Si", 0.5, 0.8333, 0.1532], ["Si", 0.5, 0.3333, 0.1532], ["Si", 0.6667, 0.6667, 0.1532], ["Si", 0.8333, 0.0, 0.1532], ["Si", 0.6667, 0.1667, 0.1532], ["Si", 0.8333, 0.5, 0.1532], ["Si", 0.0, 0.8333, 0.1532], ["Si", 0.0, 0.3333, 0.1532], ["C", 1.0, 0.5, 0.1658], ["C", 0.1667, 0.8333, 0.1658], ["C", 0.0, 0.0, 0.1658], ["C", 0.1667, 0.3333, 0.1658], ["C", 0.3333, 0.6667, 0.1658], ["C", 0.3333, 0.1667, 0.1658], ["C", 0.5, 0.5, 0.1658], ["C", 0.6667, 0.8333, 0.1658], ["C", 0.5, 1.0, 0.1658], ["C", 0.6667, 0.3333, 0.1658], ["C", 0.8333, 0.6667, 0.1658], ["C", 0.8333, 0.1667, 0.1658], ["Si", 1.0, 0.5, 0.2042], ["Si", 0.1667, 0.8333, 0.2042], ["Si", 0.0, 0.0, 0.2042], ["Si", 0.1667, 0.3333, 0.2042], ["Si", 0.3333, 0.6667, 0.2042], ["Si", 0.3333, 0.1667, 0.2042], ["Si", 0.5, 0.5, 0.2042], ["Si", 0.6667, 0.8333, 0.2042], ["Si", 0.5, 1.0, 0.2042], ["Si", 0.6667, 0.3333, 0.2042], ["Si", 0.8333, 0.6667, 0.2042], ["Si", 0.8333, 0.1667, 0.2042], ["C", 0.1667, 0.6667, 0.217], ["C", 0.3333, 0.0, 0.217], ["C", 0.1667, 0.1667, 0.217], ["C", 0.3333, 0.5, 0.217], ["C", 0.5, 0.8333, 0.217], ["C", 0.5, 0.3333, 0.217], ["C", 0.6667, 0.6667, 0.217], ["C", 0.8333, 0.0, 0.217], ["C", 0.6667, 0.1667, 0.217], ["C", 0.8333, 0.5, 0.217], ["C", 0.0, 0.8333, 0.217], ["C", 0.0, 0.3333, 0.217], ["H", 0.1667, 0.6667, 0.2387], ["H", 0.3333, 0.0, 0.2387], ["H", 0.1667, 0.1667, 0.2387], ["H", 0.3333, 0.5, 0.2387], ["H", 0.5, 0.8333, 0.2387], ["H", 0.5, 0.3333, 0.2387], ["H", 0.6667, 0.6667, 0.2387], ["H", 0.8333, 0.0, 0.2387], ["H", 0.6667, 0.1667, 0.2387], ["H", 0.8333, 0.5, 0.2387], ["H", 0.0, 0.8333, 0.2387], ["H", 0.0, 0.3333, 0.2387], ["Ba", 0.6945, 0.1637, 0.927], ["Ba", 0.7533, 0.7189, 0.7538], ["O", 0.6513, 0.3261, 0.5912], ["O", 0.8044, 0.617, 0.7], ["Ba", 0.3531, 0.5593, 0.8435], ["O", 0.5059, 0.4862, 0.5889], ["O", 0.3259, 0.2793, 0.715], ["O", 0.92, 0.7094, 0.8187], ["Al", 0.0142, 0.1938, 0.9534], ["Ba", 0.3112, 0.4834, 0.7437], ["Ba", 0.824, 0.595, 0.8941], ["O", 0.5991, 0.4365, 0.8247], ["Ba", 0.393, 0.965, 0.8679], ["Al", 0.8346, 0.17, 0.741], ["Al", 0.9319, 0.9433, 0.6643], ["O", 0.0073, 0.0334, 0.9654], ["O", 0.5006, 0.2934, 0.7685], ["O", 0.1654, 0.5964, 0.9189], ["Ba", 0.5297, 0.6611, 0.6234], ["O", 0.2527, 0.0497, 0.79], ["O", 0.9796, 0.1315, 0.6624], ["O", 0.6745, 0.8472, 0.9665], ["O", 0.057, 0.0453, 0.8264], ["O", 0.5195, 0.5891, 0.7805], ["Al", 0.9267, 0.2532, 0.6789], ["O", 0.3732, 0.048, 0.9178], ["O", 0.3188, 0.6654, 0.9679], ["O", 0.3008, 0.7361, 0.7052], ["Ba", 0.4841, 0.8403, 0.7912], ["O", 0.4852, 0.993, 0.9663], ["Ba", 0.0827, 0.1421, 0.8787], ["O", 0.8134, 0.3511, 0.8057], ["Al", 0.8142, 0.3151, 0.8628], ["O", 0.0026, 0.5263, 0.5912], ["O", 0.7533, 0.2798, 0.7484], ["O", 0.988, 0.8754, 0.6367], ["O", 0.4743, 0.004, 0.5912], ["O", 0.5058, 0.5179, 0.9654], ["O", 0.0014, 0.5195, 0.9675], ["Al", 0.6682, 0.6438, 0.6848], ["O", 0.5582, 0.1082, 0.7886], ["Ba", 0.5874, 0.8886, 0.7067], ["Al", 0.7896, 0.5066, 0.8158], ["Al", 0.4986, 0.4254, 0.7931], ["O", 0.009, 0.2647, 0.7558], ["O", 0.3621, 0.9951, 0.7411], ["O", 0.8134, 0.1529, 0.7056], ["Ba", 0.0749, 0.3808, 0.6191], ["O", 0.8327, 0.1588, 0.8572], ["O", 0.3286, 0.6606, 0.5906], ["Ba", 0.3874, 0.2262, 0.6041], ["Ba", 0.8085, 0.5057, 0.632], ["O", 0.5642, 0.6393, 0.7133], ["O", 0.839, 0.2961, 0.6534], ["Al", 0.5232, 0.335, 0.8563], ["O", 0.0045, 0.0147, 0.5868], ["O", 0.0224, 0.2503, 0.9203], ["O", 0.3132, 0.3338, 0.8049], ["Al", 0.2537, 0.8044, 0.7342], ["Ba", 0.0009, 0.5197, 0.7645], ["Al", 0.3361, 0.9972, 0.951], ["Ba", 0.7005, 0.0596, 0.6228], ["O", 0.1719, 0.4098, 0.8767], ["O", 0.7429, 0.9867, 0.754], ["O", 0.5733, 0.4981, 0.6617], ["O", 0.6289, 0.2572, 0.8662], ["O", 0.0525, 0.8142, 0.8632], ["Ba", 0.1278, 0.0671, 0.7368], ["Ba", 0.8677, 0.1354, 0.8047], ["O", 0.065, 0.6695, 0.6719], ["O", 0.6205, 0.9371, 0.8946], ["O", 0.0904, 0.4145, 0.6902], ["O", 0.8453, 0.6936, 0.5898], ["Ba", 0.5094, 0.7295, 0.9302], ["Al", 0.9937, 0.7382, 0.6969], ["O", 0.8878, 0.5041, 0.8483], ["O", 0.8549, 0.1801, 0.9675], ["O", 0.1856, 0.8243, 0.9646], ["Al", 0.9549, 0.8669, 0.8401], ["O", 0.5448, 0.4583, 0.8824], ["Ba", 0.2529, 0.7878, 0.6245], ["O", 0.7464, 0.5049, 0.7797], ["Al", 0.9855, 0.8615, 0.6022], ["O", 0.0161, 0.9143, 0.6926], ["O", 0.1471, 0.8656, 0.5883], ["O", 0.3165, 0.1333, 0.9679], ["Al", 0.1617, 0.6436, 0.952], ["O", 0.2113, 0.6951, 0.8331], ["Al", 0.4074, 0.0961, 0.7719], ["Ba", 0.5892, 0.33, 0.7138], ["O", 0.8583, 0.1926, 0.5887], ["O", 0.2062, 0.3153, 0.5875], ["Al", 0.7095, 0.9601, 0.8635], ["O", 0.069, 0.7558, 0.7301], ["O", 0.8942, 0.3907, 0.8951], ["O", 0.2892, 0.6047, 0.6535], ["O", 0.8289, 0.8854, 0.8603], ["Al", 0.0487, 0.68, 0.8409], ["Al", 0.0711, 0.4219, 0.9035], ["Al", 0.2446, 0.1533, 0.8168], ["O", 0.7373, 0.8197, 0.6686], ["Al", 0.6767, 0.2969, 0.7792], ["O", 0.6522, 0.3307, 0.9635], ["Al", 0.1827, 0.6038, 0.6813], ["Ba", 0.4232, 0.3268, 0.9308], ["O", 0.3447, 0.1884, 0.8483], ["Ba", 0.2864, 0.3503, 0.6724], ["O", 0.5786, 0.8869, 0.8381], ["O", 0.173, 0.3339, 0.9679], ["O", 0.2688, 0.6991, 0.7597], ["O", 0.6728, 0.8548, 0.5898]]}, "structure_after_r2scan": {"lattice_angstrom": [[9.228, 5.328, 0.0], [-9.228, 5.328, 0.0], [0.0, 0.0, 49.317]], "sites_fractional": [["Si", 0.003, 0.5059, 0.5587], ["Si", 0.161, 0.8366, 0.5554], ["Si", 0.9973, 0.0025, 0.5545], ["Si", 0.1778, 0.3344, 0.5562], ["Si", 0.3349, 0.6676, 0.5575], ["Si", 0.331, 0.1657, 0.5446], ["Si", 0.5019, 0.5026, 0.5561], ["Si", 0.6679, 0.8383, 0.5572], ["Si", 0.4982, 0.0008, 0.5579], ["Si", 0.6695, 0.3317, 0.5579], ["Si", 0.8318, 0.6682, 0.5564], ["Si", 0.8389, 0.1717, 0.5566], ["C", 0.1679, 0.6712, 0.5444], ["C", 0.3324, 0.9988, 0.5426], ["C", 0.1644, 0.1656, 0.5409], ["C", 0.3369, 0.5031, 0.543], ["C", 0.4995, 0.8358, 0.5441], ["C", 0.5015, 0.3332, 0.543], ["C", 0.6671, 0.6692, 0.5436], ["C", 0.8332, 0.0034, 0.5427], ["C", 0.6672, 0.1666, 0.5442], ["C", 0.8332, 0.5004, 0.5446], ["C", 0.9967, 0.8342, 0.5421], ["C", 0.0076, 0.3393, 0.5446], ["Si", 0.1663, 0.6667, 0.5056], ["Si", 0.3333, 0.998, 0.5036], ["Si", 0.1646, 0.1664, 0.503], ["Si", 0.334, 0.5016, 0.5051], ["Si", 0.5004, 0.834, 0.5056], ["Si", 0.5017, 0.3346, 0.5038], ["Si", 0.6666, 0.6678, 0.5052], ["Si", 0.8324, 0.0, 0.5049], ["Si", 0.6672, 0.1662, 0.5056], ["Si", 0.8337, 0.4996, 0.5057], ["Si", 0.9983, 0.8323, 0.5045], ["Si", 0.0019, 0.3354, 0.5057], ["C", 0.1667, 0.5, 0.492], ["C", 0.3333, 0.8333, 0.492], ["C", 0.1667, 1.0, 0.492], ["C", 0.3333, 0.3333, 0.492], ["C", 0.5, 0.6667, 0.492], ["C", 0.5, 0.1667, 0.492], ["C", 0.6667, 0.5, 0.492], ["C", 0.8333, 0.8333, 0.492], ["C", 0.6667, 1.0, 0.492], ["C", 0.8333, 0.3333, 0.492], ["C", 0.0, 0.6667, 0.492], ["C", 0.0, 0.1667, 0.492], ["Si", 0.1667, 0.5, 0.4536], ["Si", 0.3333, 0.8333, 0.4536], ["Si", 0.1667, 1.0, 0.4536], ["Si", 0.3333, 0.3333, 0.4536], ["Si", 0.5, 0.6667, 0.4536], ["Si", 0.5, 0.1667, 0.4536], ["Si", 0.6667, 0.5, 0.4536], ["Si", 0.8333, 0.8333, 0.4536], ["Si", 0.6667, 1.0, 0.4536], ["Si", 0.8333, 0.3333, 0.4536], ["Si", 0.0, 0.6667, 0.4536], ["Si", 0.0, 0.1667, 0.4536], ["C", 0.1667, 0.6667, 0.4408], ["C", 0.3333, 0.0, 0.4408], ["C", 0.1667, 0.1667, 0.4408], ["C", 0.3333, 0.5, 0.4408], ["C", 0.5, 0.8333, 0.4408], ["C", 0.5, 0.3333, 0.4408], ["C", 0.6667, 0.6667, 0.4408], ["C", 0.8333, 0.0, 0.4408], ["C", 0.6667, 0.1667, 0.4408], ["C", 0.8333, 0.5, 0.4408], ["C", 0.0, 0.8333, 0.4408], ["C", 0.0, 0.3333, 0.4408], ["Si", 0.1667, 0.6667, 0.4025], ["Si", 0.3333, 0.0, 0.4025], ["Si", 0.1667, 0.1667, 0.4025], ["Si", 0.3333, 0.5, 0.4025], ["Si", 0.5, 0.8333, 0.4025], ["Si", 0.5, 0.3333, 0.4025], ["Si", 0.6667, 0.6667, 0.4025], ["Si", 0.8333, 0.0, 0.4025], ["Si", 0.6667, 0.1667, 0.4025], ["Si", 0.8333, 0.5, 0.4025], ["Si", 0.0, 0.8333, 0.4025], ["Si", 0.0, 0.3333, 0.4025], ["C", 1.0, 0.5, 0.3899], ["C", 0.1667, 0.8333, 0.3899], ["C", 0.0, 0.0, 0.3899], ["C", 0.1667, 0.3333, 0.3899], ["C", 0.3333, 0.6667, 0.3899], ["C", 0.3333, 0.1667, 0.3899], ["C", 0.5, 0.5, 0.3899], ["C", 0.6667, 0.8333, 0.3899], ["C", 0.5, 1.0, 0.3899], ["C", 0.6667, 0.3333, 0.3899], ["C", 0.8333, 0.6667, 0.3899], ["C", 0.8333, 0.1667, 0.3899], ["Si", 1.0, 0.5, 0.3515], ["Si", 0.1667, 0.8333, 0.3515], ["Si", 0.0, 0.0, 0.3515], ["Si", 0.1667, 0.3333, 0.3515], ["Si", 0.3333, 0.6667, 0.3515], ["Si", 0.3333, 0.1667, 0.3515], ["Si", 0.5, 0.5, 0.3515], ["Si", 0.6667, 0.8333, 0.3515], ["Si", 0.5, 1.0, 0.3515], ["Si", 0.6667, 0.3333, 0.3515], ["Si", 0.8333, 0.6667, 0.3515], ["Si", 0.8333, 0.1667, 0.3515], ["C", 0.1667, 0.6667, 0.3387], ["C", 0.3333, 0.0, 0.3387], ["C", 0.1667, 0.1667, 0.3387], ["C", 0.3333, 0.5, 0.3387], ["C", 0.5, 0.8333, 0.3387], ["C", 0.5, 0.3333, 0.3387], ["C", 0.6667, 0.6667, 0.3387], ["C", 0.8333, 0.0, 0.3387], ["C", 0.6667, 0.1667, 0.3387], ["C", 0.8333, 0.5, 0.3387], ["C", 0.0, 0.8333, 0.3387], ["C", 0.0, 0.3333, 0.3387], ["H", 0.1667, 0.6667, 0.317], ["H", 0.3333, 0.0, 0.317], ["H", 0.1667, 0.1667, 0.317], ["H", 0.3333, 0.5, 0.317], ["H", 0.5, 0.8333, 0.317], ["H", 0.5, 0.3333, 0.317], ["H", 0.6667, 0.6667, 0.317], ["H", 0.8333, 0.0, 0.317], ["H", 0.6667, 0.1667, 0.317], ["H", 0.8333, 0.5, 0.317], ["H", 0.0, 0.8333, 0.317], ["H", 0.0, 0.3333, 0.317], ["Si", 0.9973, 0.4981, 0.0005], ["Si", 0.1684, 0.8283, 0.9998], ["Si", 0.9994, 0.0043, 0.9987], ["Si", 0.1702, 0.3346, 0.0008], ["Si", 0.3328, 0.6644, 0.0004], ["Si", 0.329, 0.1607, 0.0006], ["Si", 0.499, 0.4984, 0.9979], ["Si", 0.6693, 0.8369, 0.9985], ["Si", 0.5001, 0.9965, 0.9996], ["Si", 0.6598, 0.3281, 0.9957], ["Si", 0.8307, 0.664, 0.0062], ["Si", 0.8346, 0.1668, 0.0001], ["C", 0.1653, 0.6644, 0.0133], ["C", 0.3319, 0.9951, 0.013], ["C", 0.166, 0.165, 0.0133], ["C", 0.3359, 0.5007, 0.0128], ["C", 0.5001, 0.8312, 0.0124], ["C", 0.4976, 0.3308, 0.0113], ["C", 0.6655, 0.6663, 0.0121], ["C", 0.8339, 0.0, 0.0129], ["C", 0.666, 0.166, 0.0113], ["C", 0.8281, 0.4952, 0.012], ["C", 0.0011, 0.8336, 0.0104], ["C", 0.0007, 0.3341, 0.0131], ["Si", 0.1671, 0.6665, 0.0512], ["Si", 0.3333, 0.9987, 0.051], ["Si", 0.1663, 0.1667, 0.0511], ["Si", 0.3338, 0.4998, 0.0508], ["Si", 0.5003, 0.8334, 0.0506], ["Si", 0.4993, 0.3327, 0.05], ["Si", 0.6655, 0.6664, 0.0512], ["Si", 0.8334, 0.0005, 0.0508], ["Si", 0.6661, 0.1665, 0.0502], ["Si", 0.8313, 0.4978, 0.0512], ["Si", 0.0008, 0.8343, 0.0512], ["Si", 0.0004, 0.3335, 0.051], ["C", 0.1667, 0.5, 0.0637], ["C", 0.3333, 0.8333, 0.0637], ["C", 0.1667, 1.0, 0.0637], ["C", 0.3333, 0.3333, 0.0637], ["C", 0.5, 0.6667, 0.0637], ["C", 0.5, 0.1667, 0.0637], ["C", 0.6667, 0.5, 0.0637], ["C", 0.8333, 0.8333, 0.0637], ["C", 0.6667, 1.0, 0.0637], ["C", 0.8333, 0.3333, 0.0637], ["C", 0.0, 0.6667, 0.0637], ["C", 0.0, 0.1667, 0.0637], ["Si", 0.1667, 0.5, 0.1021], ["Si", 0.3333, 0.8333, 0.1021], ["Si", 0.1667, 1.0, 0.1021], ["Si", 0.3333, 0.3333, 0.1021], ["Si", 0.5, 0.6667, 0.1021], ["Si", 0.5, 0.1667, 0.1021], ["Si", 0.6667, 0.5, 0.1021], ["Si", 0.8333, 0.8333, 0.1021], ["Si", 0.6667, 1.0, 0.1021], ["Si", 0.8333, 0.3333, 0.1021], ["Si", 0.0, 0.6667, 0.1021], ["Si", 0.0, 0.1667, 0.1021], ["C", 0.1667, 0.6667, 0.1149], ["C", 0.3333, 0.0, 0.1149], ["C", 0.1667, 0.1667, 0.1149], ["C", 0.3333, 0.5, 0.1149], ["C", 0.5, 0.8333, 0.1149], ["C", 0.5, 0.3333, 0.1149], ["C", 0.6667, 0.6667, 0.1149], ["C", 0.8333, 0.0, 0.1149], ["C", 0.6667, 0.1667, 0.1149], ["C", 0.8333, 0.5, 0.1149], ["C", 0.0, 0.8333, 0.1149], ["C", 0.0, 0.3333, 0.1149], ["Si", 0.1667, 0.6667, 0.1532], ["Si", 0.3333, 0.0, 0.1532], ["Si", 0.1667, 0.1667, 0.1532], ["Si", 0.3333, 0.5, 0.1532], ["Si", 0.5, 0.8333, 0.1532], ["Si", 0.5, 0.3333, 0.1532], ["Si", 0.6667, 0.6667, 0.1532], ["Si", 0.8333, 0.0, 0.1532], ["Si", 0.6667, 0.1667, 0.1532], ["Si", 0.8333, 0.5, 0.1532], ["Si", 0.0, 0.8333, 0.1532], ["Si", 0.0, 0.3333, 0.1532], ["C", 1.0, 0.5, 0.1658], ["C", 0.1667, 0.8333, 0.1658], ["C", 0.0, 0.0, 0.1658], ["C", 0.1667, 0.3333, 0.1658], ["C", 0.3333, 0.6667, 0.1658], ["C", 0.3333, 0.1667, 0.1658], ["C", 0.5, 0.5, 0.1658], ["C", 0.6667, 0.8333, 0.1658], ["C", 0.5, 1.0, 0.1658], ["C", 0.6667, 0.3333, 0.1658], ["C", 0.8333, 0.6667, 0.1658], ["C", 0.8333, 0.1667, 0.1658], ["Si", 1.0, 0.5, 0.2042], ["Si", 0.1667, 0.8333, 0.2042], ["Si", 0.0, 0.0, 0.2042], ["Si", 0.1667, 0.3333, 0.2042], ["Si", 0.3333, 0.6667, 0.2042], ["Si", 0.3333, 0.1667, 0.2042], ["Si", 0.5, 0.5, 0.2042], ["Si", 0.6667, 0.8333, 0.2042], ["Si", 0.5, 1.0, 0.2042], ["Si", 0.6667, 0.3333, 0.2042], ["Si", 0.8333, 0.6667, 0.2042], ["Si", 0.8333, 0.1667, 0.2042], ["C", 0.1667, 0.6667, 0.217], ["C", 0.3333, 0.0, 0.217], ["C", 0.1667, 0.1667, 0.217], ["C", 0.3333, 0.5, 0.217], ["C", 0.5, 0.8333, 0.217], ["C", 0.5, 0.3333, 0.217], ["C", 0.6667, 0.6667, 0.217], ["C", 0.8333, 0.0, 0.217], ["C", 0.6667, 0.1667, 0.217], ["C", 0.8333, 0.5, 0.217], ["C", 0.0, 0.8333, 0.217], ["C", 0.0, 0.3333, 0.217], ["H", 0.1667, 0.6667, 0.2387], ["H", 0.3333, 0.0, 0.2387], ["H", 0.1667, 0.1667, 0.2387], ["H", 0.3333, 0.5, 0.2387], ["H", 0.5, 0.8333, 0.2387], ["H", 0.5, 0.3333, 0.2387], ["H", 0.6667, 0.6667, 0.2387], ["H", 0.8333, 0.0, 0.2387], ["H", 0.6667, 0.1667, 0.2387], ["H", 0.8333, 0.5, 0.2387], ["H", 0.0, 0.8333, 0.2387], ["H", 0.0, 0.3333, 0.2387], ["Ba", 0.6875, 0.1451, 0.9261], ["Ba", 0.7569, 0.6694, 0.7565], ["O", 0.6541, 0.324, 0.5908], ["O", 0.7979, 0.5648, 0.6985], ["Ba", 0.4188, 0.5334, 0.85], ["O", 0.509, 0.4842, 0.5884], ["O", 0.3468, 0.2292, 0.7144], ["O", 0.8994, 0.6733, 0.8209], ["Al", 0.0127, 0.1828, 0.9537], ["Ba", 0.3222, 0.4351, 0.7436], ["Ba", 0.8452, 0.5552, 0.8987], ["O", 0.586, 0.3928, 0.8267], ["Ba", 0.3762, 0.9305, 0.8727], ["Al", 0.8582, 0.133, 0.7408], ["Al", 0.927, 0.9062, 0.666], ["O", 0.0047, 0.0232, 0.9659], ["O", 0.5086, 0.2431, 0.7727], ["O", 0.1384, 0.583, 0.9185], ["Ba", 0.5291, 0.6488, 0.624], ["O", 0.262, 0.9928, 0.7954], ["O", 0.971, 0.0929, 0.6666], ["O", 0.6732, 0.8412, 0.9664], ["O", 0.0485, 0.9998, 0.8279], ["O", 0.52, 0.5325, 0.7814], ["Al", 0.9196, 0.2218, 0.6797], ["O", 0.3677, 0.036, 0.9183], ["O", 0.3144, 0.6591, 0.9672], ["O", 0.3051, 0.7096, 0.7033], ["Ba", 0.4098, 0.7702, 0.7992], ["O", 0.4844, 0.99, 0.9664], ["Ba", 0.0747, 0.1294, 0.8767], ["O", 0.784, 0.2843, 0.8164], ["Al", 0.8051, 0.2711, 0.8579], ["O", 0.0071, 0.5191, 0.5918], ["O", 0.7781, 0.2278, 0.7572], ["O", 0.9893, 0.8556, 0.637], ["O", 0.4736, 0.0031, 0.5907], ["O", 0.5035, 0.509, 0.9653], ["O", 0.9979, 0.5152, 0.9678], ["Al", 0.6615, 0.5972, 0.6847], ["O", 0.5585, 0.0474, 0.7903], ["Ba", 0.5931, 0.8477, 0.7097], ["Al", 0.7779, 0.4659, 0.8189], ["Al", 0.4829, 0.3674, 0.7952], ["O", 0.0415, 0.2312, 0.7502], ["O", 0.355, 0.9426, 0.7441], ["O", 0.7997, 0.1352, 0.707], ["Ba", 0.0672, 0.359, 0.6199], ["O", 0.8271, 0.112, 0.8566], ["O", 0.3338, 0.6589, 0.5903], ["Ba", 0.4003, 0.233, 0.6053], ["Ba", 0.813, 0.4928, 0.6314], ["O", 0.5638, 0.5928, 0.714], ["O", 0.8319, 0.264, 0.6539], ["Al", 0.5195, 0.2893, 0.8587], ["O", 0.0048, 0.0077, 0.5874], ["O", 0.0296, 0.2342, 0.9204], ["O", 0.3003, 0.276, 0.8055], ["Al", 0.2496, 0.756, 0.7337], ["Ba", 0.0187, 0.4636, 0.7725], ["Al", 0.3341, 0.9921, 0.9518], ["Ba", 0.6852, 0.0419, 0.622], ["O", 0.2197, 0.4151, 0.8833], ["O", 0.7853, 0.947, 0.7506], ["O", 0.564, 0.4625, 0.6595], ["O", 0.6225, 0.2097, 0.8681], ["O", 0.0578, 0.7778, 0.864], ["Ba", 0.1307, 0.0218, 0.7366], ["Ba", 0.8113, 0.0414, 0.8047], ["O", 0.062, 0.6335, 0.6709], ["O", 0.6032, 0.9025, 0.894], ["O", 0.0902, 0.3825, 0.6885], ["O", 0.8457, 0.6873, 0.5897], ["Ba", 0.5103, 0.7061, 0.9314], ["Al", 0.9878, 0.6914, 0.6972], ["O", 0.877, 0.4751, 0.8502], ["O", 0.8546, 0.1745, 0.9671], ["O", 0.1818, 0.8195, 0.9646], ["Al", 0.9478, 0.8276, 0.8435], ["O", 0.546, 0.4221, 0.883], ["Ba", 0.2423, 0.7648, 0.624], ["O", 0.7688, 0.4525, 0.7827], ["Al", 0.9872, 0.8538, 0.6023], ["O", 0.0093, 0.867, 0.6934], ["O", 0.1481, 0.8589, 0.5884], ["O", 0.3148, 0.1296, 0.9679], ["Al", 0.1561, 0.6375, 0.952], ["O", 0.1811, 0.6361, 0.8277], ["Al", 0.4096, 0.0455, 0.7745], ["Ba", 0.6143, 0.2851, 0.717], ["O", 0.851, 0.1835, 0.5891], ["O", 0.209, 0.3129, 0.5875], ["Al", 0.7055, 0.9191, 0.865], ["O", 0.0634, 0.7034, 0.7301], ["O", 0.904, 0.3501, 0.8905], ["O", 0.2892, 0.577, 0.6521], ["O", 0.829, 0.8483, 0.8654], ["Al", 0.0354, 0.6415, 0.8407], ["Al", 0.0798, 0.4066, 0.9037], ["Al", 0.237, 0.1009, 0.8191], ["O", 0.7343, 0.7771, 0.67], ["Al", 0.6804, 0.2444, 0.7846], ["O", 0.6562, 0.3264, 0.9631], ["Al", 0.1846, 0.5729, 0.6801], ["Ba", 0.3993, 0.3151, 0.93], ["O", 0.338, 0.1483, 0.851], ["Ba", 0.283, 0.309, 0.6742], ["O", 0.5888, 0.8317, 0.8374], ["O", 0.1695, 0.3272, 0.9679], ["O", 0.2704, 0.6447, 0.7571], ["O", 0.671, 0.8464, 0.5899]]}, "definitions": "The barrier for holes is the channel's valence edge less the insulator's, and that for electrons is the insulator's conduction edge less the channel's. By our own rule, the glass's valence edge passes over one filled level for every 20 anions, which in oxides usually puts it 0.2 to 0.7 eV under the highest, and with nitrogen can put it further. Its conduction edge passes over up to as many empty levels that are spread over fewer than ten atoms.", "run_times": ["r²SCAN and HSE06 on the channel's crystal (8 atoms): 8 s on 16 vCPUs (Intel Xeon).", "melt, quench and vibrations of the glass with PET-MAD, 6 runs (108 atoms): 2,791 to 3,076 s each on 4 vCPUs (AMD EPYC).", "r²SCAN relaxation of the glass in the DFT code, 6 runs (108 atoms): 156 to 1,293 s each on 16 vCPUs (AMD EPYC, Intel Xeon).", "levels of the glass in the DFT code, once with HSE06 and twice with dielectric-dependent PBE0, 6 runs (108 atoms): 213 to 535 s each on 16 vCPUs (AMD EPYC, Intel Xeon).", "melt and quench of the insulator on the channel with PET-MAD, 10 runs (279 atoms): 1,095 to 4,038 s each on 16 vCPUs (AMD EPYC, Intel Xeon).", "r²SCAN relaxation of the stack in the DFT code, 10 runs (375 atoms): 244 to 581 s each on 16 vCPUs (AMD EPYC, Intel Xeon)."]}